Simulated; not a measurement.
{"formula": "Ba2CrNbO6", "space_group": "P6_3/mmc", "property": "shifts of the vibrations at Γ with pressure", "method": {"name": "harmonic modes at Γ, from force constants by displacements in r²SCAN+U, in cells with 2% less and more volume, with the shape and atoms relaxed, in the same magnetic order", "program": "The DFT code, with our own scripts for the modes and their slopes", "known_error": "We haven't tested a magnet's slopes against measurement, but in 14 insulators without moments, half of 62 measured slopes, all under 10 cm⁻¹ per GPa, were met within 0.4."}, "notes": ["A Grüneisen parameter is −d ln ν/d ln V, and a slope is that times the frequency over the bulk modulus, both at zero pressure and 0 K.", "In our tests, two codes' Grüneisen parameters differed by up to 0.15 for lines above 170 cm⁻¹, and mostly by up to 0.4 for those from 90 to 150, and none under 90 was compared. For a line near 90 cm⁻¹ that pressure softens fast, they were −5.9 and −4.4.", "Polar modes are taken at their transverse frequencies.", "The magnetic order lowers the symmetry, and so splits some lines. Their means are given.", "The remaining notes are on the crystal's structure and ground state.", "In our tests on oxides, the gap in r²SCAN with a U missed measured ones by 0.5 eV on average, and was about as often too wide as too narrow.", "r²SCAN+U can choose the wrong magnetic order, or give one to a crystal that really has none."], "values": {"highest_mode_slope_cm-1_per_GPa": 6.8, "highest_mode_gruneisen_parameter": 1.27, "least_gruneisen_parameter_of_modes_from_50_cm-1": 0.42, "modes": [{"frequency_cm-1": 55, "symmetry": "E2u", "allowed_in": "neither Raman nor infrared", "gruneisen_parameter": 2.1, "slope_cm-1_per_GPa": 0.8, "kinetic_energy_and_motion": "Ba 54%, Nb 25%, O 16%"}, {"frequency_cm-1": 64, "symmetry": "E2g", "allowed_in": "Raman", "gruneisen_parameter": 2.2, "slope_cm-1_per_GPa": 0.9, "kinetic_energy_and_motion": "Ba 80%"}, {"frequency_cm-1": 88, "symmetry": "B1g", "allowed_in": "neither Raman nor infrared", "gruneisen_parameter": 2.2, "slope_cm-1_per_GPa": 1.3, "kinetic_energy_and_motion": "Ba 97%"}, {"frequency_cm-1": 92, "symmetry": "E1u", "allowed_in": "infrared", "gruneisen_parameter": 2.1, "slope_cm-1_per_GPa": 1.3, "kinetic_energy_and_motion": "Ba 82%"}, {"frequency_cm-1": 93, "symmetry": "A2u", "allowed_in": "infrared", "gruneisen_parameter": 3.6, "slope_cm-1_per_GPa": 2.2, "kinetic_energy_and_motion": "Ba 85%"}, {"frequency_cm-1": 98, "symmetry": "B2u", "allowed_in": "neither Raman nor infrared", "gruneisen_parameter": 2.4, "slope_cm-1_per_GPa": 1.6, "kinetic_energy_and_motion": "Ba 91%"}, {"frequency_cm-1": 99, "symmetry": "E1g", "allowed_in": "Raman", "gruneisen_parameter": 2.3, "slope_cm-1_per_GPa": 1.5, "kinetic_energy_and_motion": "Ba 88%"}, {"frequency_cm-1": 105, "symmetry": "A2u", "allowed_in": "infrared", "gruneisen_parameter": 2.6, "slope_cm-1_per_GPa": 1.8, "kinetic_energy_and_motion": "Ba 91%"}, {"frequency_cm-1": 106, "symmetry": "E2u", "allowed_in": "neither Raman nor infrared", "gruneisen_parameter": 1.7, "slope_cm-1_per_GPa": 1.2, "kinetic_energy_and_motion": "Ba 61%, O 35%"}, {"frequency_cm-1": 109, "symmetry": "A1g", "allowed_in": "Raman", "gruneisen_parameter": 2.3, "slope_cm-1_per_GPa": 1.7, "kinetic_energy_and_motion": "Ba 99%"}, {"frequency_cm-1": 114, "symmetry": "B2u", "allowed_in": "neither Raman nor infrared", "gruneisen_parameter": 2.1, "slope_cm-1_per_GPa": 1.6, "kinetic_energy_and_motion": "Ba 99%"}, {"frequency_cm-1": 115, "symmetry": "B1g", "allowed_in": "neither Raman nor infrared", "gruneisen_parameter": 1.9, "slope_cm-1_per_GPa": 1.5, "kinetic_energy_and_motion": "Ba 89%"}, {"frequency_cm-1": 115, "symmetry": "E2g", "allowed_in": "Raman", "gruneisen_parameter": 2.2, "slope_cm-1_per_GPa": 1.7, "kinetic_energy_and_motion": "Ba 96%"}, {"frequency_cm-1": 116, "symmetry": "E1u", "allowed_in": "infrared", "gruneisen_parameter": 2.3, "slope_cm-1_per_GPa": 1.8, "kinetic_energy_and_motion": "Ba 69%, O 31%"}, {"frequency_cm-1": 130, "symmetry": "E1u", "allowed_in": "infrared", "gruneisen_parameter": 2.2, "slope_cm-1_per_GPa": 1.9, "kinetic_energy_and_motion": "O 51%, Ba 48%"}, {"frequency_cm-1": 131, "symmetry": "E2u", "allowed_in": "neither Raman nor infrared", "gruneisen_parameter": 1.9, "slope_cm-1_per_GPa": 1.6, "kinetic_energy_and_motion": "O 62%, Ba 37%"}, {"frequency_cm-1": 143, "symmetry": "A2u", "allowed_in": "infrared", "gruneisen_parameter": 2.4, "slope_cm-1_per_GPa": 2.3, "kinetic_energy_and_motion": "Ba 63%, O 17%"}, {"frequency_cm-1": 144, "symmetry": "B1u", "allowed_in": "neither Raman nor infrared", "gruneisen_parameter": 1.5, "slope_cm-1_per_GPa": 1.5, "kinetic_energy_and_motion": "O 100%"}, {"frequency_cm-1": 148, "symmetry": "E2u", "allowed_in": "neither Raman nor infrared", "gruneisen_parameter": 2.8, "slope_cm-1_per_GPa": 2.8, "kinetic_energy_and_motion": "Ba 43%, O 37%"}, {"frequency_cm-1": 151, "symmetry": "B2u", "allowed_in": "neither Raman nor infrared", "gruneisen_parameter": 1.6, "slope_cm-1_per_GPa": 1.6, "kinetic_energy_and_motion": "Nb 67%, O 23%"}, {"frequency_cm-1": 153, "symmetry": "E1u", "allowed_in": "infrared", "gruneisen_parameter": 2.4, "slope_cm-1_per_GPa": 2.5, "kinetic_energy_and_motion": "Ba 40%, O 37%"}, {"frequency_cm-1": 172, "symmetry": "E2g", "allowed_in": "Raman", "gruneisen_parameter": 2.47, "slope_cm-1_per_GPa": 2.9, "kinetic_energy_and_motion": "O 38%, Cr 27%, Ba 22%"}, {"frequency_cm-1": 172, "symmetry": "E1g", "allowed_in": "Raman", "gruneisen_parameter": 1.97, "slope_cm-1_per_GPa": 2.3, "kinetic_energy_and_motion": "O 50%, Nb 21%, Cr 17%"}, {"frequency_cm-1": 174, "symmetry": "A1u", "allowed_in": "neither Raman nor infrared", "gruneisen_parameter": 1.09, "slope_cm-1_per_GPa": 1.3, "kinetic_energy_and_motion": "O 100%"}, {"frequency_cm-1": 176, "symmetry": "A2g", "allowed_in": "neither Raman nor infrared", "gruneisen_parameter": 1.48, "slope_cm-1_per_GPa": 1.8, "kinetic_energy_and_motion": "O 100%"}, {"frequency_cm-1": 182, "symmetry": "B1g", "allowed_in": "neither Raman nor infrared", "gruneisen_parameter": 2.1, "slope_cm-1_per_GPa": 2.6, "kinetic_energy_and_motion": "Cr 58%, O 21%"}, {"frequency_cm-1": 217, "symmetry": "E2u", "allowed_in": "neither Raman nor infrared", "gruneisen_parameter": 3.97, "slope_cm-1_per_GPa": 5.8, "kinetic_energy_and_motion": "Nb 50%, O 46%; stretches Nb–O"}, {"frequency_cm-1": 217, "symmetry": "E1u", "allowed_in": "infrared", "gruneisen_parameter": 1.93, "slope_cm-1_per_GPa": 2.8, "kinetic_energy_and_motion": "O 62%, Cr 23%"}, {"frequency_cm-1": 223, "symmetry": "E1u", "allowed_in": "infrared", "gruneisen_parameter": 3.84, "slope_cm-1_per_GPa": 5.7, "kinetic_energy_and_motion": "O 52%, Nb 44%; stretches Nb–O"}, {"frequency_cm-1": 225, "symmetry": "B1u", "allowed_in": "neither Raman nor infrared", "gruneisen_parameter": 1.11, "slope_cm-1_per_GPa": 1.7, "kinetic_energy_and_motion": "O 100%"}, {"frequency_cm-1": 227, "symmetry": "E2g", "allowed_in": "Raman", "gruneisen_parameter": 1.67, "slope_cm-1_per_GPa": 2.5, "kinetic_energy_and_motion": "O 74%"}, {"frequency_cm-1": 235, "symmetry": "B2g", "allowed_in": "neither Raman nor infrared", "gruneisen_parameter": 1.08, "slope_cm-1_per_GPa": 1.7, "kinetic_energy_and_motion": "O 100%"}, {"frequency_cm-1": 239, "symmetry": "A2u", "allowed_in": "infrared", "gruneisen_parameter": 1.6, "slope_cm-1_per_GPa": 2.6, "kinetic_energy_and_motion": "Cr 44%, Nb 30%, O 21%"}, {"frequency_cm-1": 259, "symmetry": "A1g", "allowed_in": "Raman", "gruneisen_parameter": 1.18, "slope_cm-1_per_GPa": 2.0, "kinetic_energy_and_motion": "Nb 70%, O 21%"}, {"frequency_cm-1": 267, "symmetry": "A2g", "allowed_in": "neither Raman nor infrared", "gruneisen_parameter": 1.23, "slope_cm-1_per_GPa": 2.2, "kinetic_energy_and_motion": "O 100%"}, {"frequency_cm-1": 278, "symmetry": "A1u", "allowed_in": "neither Raman nor infrared", "gruneisen_parameter": 0.71, "slope_cm-1_per_GPa": 1.3, "kinetic_energy_and_motion": "O 100%"}, {"frequency_cm-1": 288, "symmetry": "B1u", "allowed_in": "neither Raman nor infrared", "gruneisen_parameter": 0.88, "slope_cm-1_per_GPa": 1.7, "kinetic_energy_and_motion": "O 100%"}, {"frequency_cm-1": 288, "symmetry": "E1u", "allowed_in": "infrared", "gruneisen_parameter": 1.09, "slope_cm-1_per_GPa": 2.1, "kinetic_energy_and_motion": "O 94%"}, {"frequency_cm-1": 288, "symmetry": "E2u", "allowed_in": "neither Raman nor infrared", "gruneisen_parameter": 1.2, "slope_cm-1_per_GPa": 2.3, "kinetic_energy_and_motion": "O 88%"}, {"frequency_cm-1": 297, "symmetry": "B1g", "allowed_in": "neither Raman nor infrared", "gruneisen_parameter": 1.41, "slope_cm-1_per_GPa": 2.8, "kinetic_energy_and_motion": "Nb 70%, Cr 15%"}, {"frequency_cm-1": 305, "symmetry": "E2u", "allowed_in": "neither Raman nor infrared", "gruneisen_parameter": 1.45, "slope_cm-1_per_GPa": 3.0, "kinetic_energy_and_motion": "Cr 67%, O 29%"}, {"frequency_cm-1": 310, "symmetry": "E1g", "allowed_in": "Raman", "gruneisen_parameter": 1.64, "slope_cm-1_per_GPa": 3.4, "kinetic_energy_and_motion": "Cr 70%, O 17%"}, {"frequency_cm-1": 320, "symmetry": "E1g", "allowed_in": "Raman", "gruneisen_parameter": 0.65, "slope_cm-1_per_GPa": 1.4, "kinetic_energy_and_motion": "O 54%, Nb 45%"}, {"frequency_cm-1": 322, "symmetry": "E2g", "allowed_in": "Raman", "gruneisen_parameter": 0.79, "slope_cm-1_per_GPa": 1.7, "kinetic_energy_and_motion": "Nb 51%, O 45%"}, {"frequency_cm-1": 327, "symmetry": "A2u", "allowed_in": "infrared", "gruneisen_parameter": 1.26, "slope_cm-1_per_GPa": 2.8, "kinetic_energy_and_motion": "O 58%, Nb 23%, Cr 16%"}, {"frequency_cm-1": 371, "symmetry": "B2u", "allowed_in": "neither Raman nor infrared", "gruneisen_parameter": 0.69, "slope_cm-1_per_GPa": 1.7, "kinetic_energy_and_motion": "Cr 67%, O 29%"}, {"frequency_cm-1": 376, "symmetry": "E1g", "allowed_in": "Raman", "gruneisen_parameter": 0.68, "slope_cm-1_per_GPa": 1.7, "kinetic_energy_and_motion": "O 87%"}, {"frequency_cm-1": 376, "symmetry": "E2g", "allowed_in": "Raman", "gruneisen_parameter": 0.6, "slope_cm-1_per_GPa": 1.5, "kinetic_energy_and_motion": "O 85%"}, {"frequency_cm-1": 380, "symmetry": "A1g", "allowed_in": "Raman", "gruneisen_parameter": 0.76, "slope_cm-1_per_GPa": 1.9, "kinetic_energy_and_motion": "Cr 70%, Nb 18%"}, {"frequency_cm-1": 394, "symmetry": "E1u", "allowed_in": "infrared", "gruneisen_parameter": 0.64, "slope_cm-1_per_GPa": 1.7, "kinetic_energy_and_motion": "O 72%, Cr 27%"}, {"frequency_cm-1": 396, "symmetry": "E2g", "allowed_in": "Raman", "gruneisen_parameter": 0.64, "slope_cm-1_per_GPa": 1.7, "kinetic_energy_and_motion": "O 76%, Cr 23%"}, {"frequency_cm-1": 408, "symmetry": "B2u", "allowed_in": "neither Raman nor infrared", "gruneisen_parameter": 0.42, "slope_cm-1_per_GPa": 1.1, "kinetic_energy_and_motion": "O 83%"}, {"frequency_cm-1": 413, "symmetry": "E2u", "allowed_in": "neither Raman nor infrared", "gruneisen_parameter": 0.61, "slope_cm-1_per_GPa": 1.7, "kinetic_energy_and_motion": "O 98%"}, {"frequency_cm-1": 413, "symmetry": "A2u", "allowed_in": "infrared", "gruneisen_parameter": 0.57, "slope_cm-1_per_GPa": 1.6, "kinetic_energy_and_motion": "O 98%"}, {"frequency_cm-1": 413, "symmetry": "E1u", "allowed_in": "infrared", "gruneisen_parameter": 0.57, "slope_cm-1_per_GPa": 1.6, "kinetic_energy_and_motion": "O 100%"}, {"frequency_cm-1": 427, "symmetry": "E2u", "allowed_in": "neither Raman nor infrared", "gruneisen_parameter": 1.28, "slope_cm-1_per_GPa": 3.7, "kinetic_energy_and_motion": "O 93%; stretches Cr–O"}, {"frequency_cm-1": 428, "symmetry": "E1g", "allowed_in": "Raman", "gruneisen_parameter": 1.27, "slope_cm-1_per_GPa": 3.6, "kinetic_energy_and_motion": "O 93%; stretches Cr–O"}, {"frequency_cm-1": 440, "symmetry": "B1g", "allowed_in": "neither Raman nor infrared", "gruneisen_parameter": 0.55, "slope_cm-1_per_GPa": 1.6, "kinetic_energy_and_motion": "O 89%"}, {"frequency_cm-1": 443, "symmetry": "B2u", "allowed_in": "neither Raman nor infrared", "gruneisen_parameter": 0.52, "slope_cm-1_per_GPa": 1.6, "kinetic_energy_and_motion": "O 82%, Cr 16%"}, {"frequency_cm-1": 457, "symmetry": "A1g", "allowed_in": "Raman", "gruneisen_parameter": 0.51, "slope_cm-1_per_GPa": 1.6, "kinetic_energy_and_motion": "O 81%"}, {"frequency_cm-1": 477, "symmetry": "A2u", "allowed_in": "infrared", "gruneisen_parameter": 1.67, "slope_cm-1_per_GPa": 5.3, "kinetic_energy_and_motion": "O 92%; stretches Cr–O and Nb–O"}, {"frequency_cm-1": 495, "symmetry": "E1u", "allowed_in": "infrared", "gruneisen_parameter": 1.87, "slope_cm-1_per_GPa": 6.2, "kinetic_energy_and_motion": "O 98%; stretches Nb–O"}, {"frequency_cm-1": 498, "symmetry": "E2u", "allowed_in": "neither Raman nor infrared", "gruneisen_parameter": 1.89, "slope_cm-1_per_GPa": 6.3, "kinetic_energy_and_motion": "O 99%; stretches Nb–O"}, {"frequency_cm-1": 521, "symmetry": "E2g", "allowed_in": "Raman", "gruneisen_parameter": 1.36, "slope_cm-1_per_GPa": 4.8, "kinetic_energy_and_motion": "O 81%, Cr 18%; stretches Cr–O"}, {"frequency_cm-1": 526, "symmetry": "E1u", "allowed_in": "infrared", "gruneisen_parameter": 1.35, "slope_cm-1_per_GPa": 4.8, "kinetic_energy_and_motion": "O 83%, Cr 17%; stretches Cr–O"}, {"frequency_cm-1": 573, "symmetry": "E1g", "allowed_in": "Raman", "gruneisen_parameter": 2.02, "slope_cm-1_per_GPa": 7.7, "kinetic_energy_and_motion": "O 95%; stretches Nb–O and Cr–O"}, {"frequency_cm-1": 573, "symmetry": "E2u", "allowed_in": "neither Raman nor infrared", "gruneisen_parameter": 2.03, "slope_cm-1_per_GPa": 7.8, "kinetic_energy_and_motion": "O 96%; stretches Nb–O and Cr–O"}, {"frequency_cm-1": 582, "symmetry": "E1u", "allowed_in": "infrared", "gruneisen_parameter": 1.72, "slope_cm-1_per_GPa": 6.7, "kinetic_energy_and_motion": "O 94%; stretches Nb–O and Cr–O"}, {"frequency_cm-1": 582, "symmetry": "E2g", "allowed_in": "Raman", "gruneisen_parameter": 1.69, "slope_cm-1_per_GPa": 6.6, "kinetic_energy_and_motion": "O 93%; stretches Nb–O and Cr–O"}, {"frequency_cm-1": 609, "symmetry": "B1g", "allowed_in": "neither Raman nor infrared", "gruneisen_parameter": 0.71, "slope_cm-1_per_GPa": 2.9, "kinetic_energy_and_motion": "O 77%, Cr 22%; stretches Cr–O"}, {"frequency_cm-1": 621, "symmetry": "B2u", "allowed_in": "neither Raman nor infrared", "gruneisen_parameter": 0.78, "slope_cm-1_per_GPa": 3.2, "kinetic_energy_and_motion": "O 91%; stretches Cr–O"}, {"frequency_cm-1": 622, "symmetry": "A1g", "allowed_in": "Raman", "gruneisen_parameter": 0.77, "slope_cm-1_per_GPa": 3.2, "kinetic_energy_and_motion": "O 91%; stretches Cr–O"}, {"frequency_cm-1": 647, "symmetry": "A2u", "allowed_in": "infrared", "gruneisen_parameter": 1.12, "slope_cm-1_per_GPa": 4.8, "kinetic_energy_and_motion": "O 86%; stretches Nb–O and Cr–O"}, {"frequency_cm-1": 715, "symmetry": "B2u", "allowed_in": "neither Raman nor infrared", "gruneisen_parameter": 1.33, "slope_cm-1_per_GPa": 6.4, "kinetic_energy_and_motion": "O 87%; stretches Nb–O"}, {"frequency_cm-1": 756, "symmetry": "B1g", "allowed_in": "neither Raman nor infrared", "gruneisen_parameter": 1.13, "slope_cm-1_per_GPa": 5.7, "kinetic_energy_and_motion": "O 94%; stretches Nb–O and Cr–O"}, {"frequency_cm-1": 758, "symmetry": "A1g", "allowed_in": "Raman", "gruneisen_parameter": 1.12, "slope_cm-1_per_GPa": 5.7, "kinetic_energy_and_motion": "O 94%; stretches Nb–O and Cr–O"}, {"frequency_cm-1": 804, "symmetry": "A2u", "allowed_in": "infrared", "gruneisen_parameter": 1.26, "slope_cm-1_per_GPa": 6.8, "kinetic_energy_and_motion": "O 100%; stretches Nb–O"}, {"frequency_cm-1": 805, "symmetry": "B2u", "allowed_in": "neither Raman nor infrared", "gruneisen_parameter": 1.27, "slope_cm-1_per_GPa": 6.8, "kinetic_energy_and_motion": "O 100%; stretches Nb–O"}], "bulk_modulus_GPa": 149, "percent_change_of_axes_for_1_percent_of_volume": {"a": 0.34, "c": 0.31}}, "structure": {"cell": {"a": 5.749, "c": 18.842}, "sites": [["Ba", "2a", 0, 0, 0], ["Ba", "2c", "1/3", "2/3", 0.25], ["Ba", "4f", "1/3", "2/3", 0.6409], ["Cr", "4e", 0, 0, 0.183], ["Nb", "4f", "1/3", "2/3", 0.0644], ["O", "6g", 0.5, 0, 0], ["O", "6h", 0.8496, 0.6992, 0.25], ["O", "12k", 0.1696, 0.3392, 0.1212]], "relaxed_in": "r²SCAN+U (U = 1 eV on Cr)", "starting_structure": "a calculated one from the Materials Project"}, "ground_state": {"method": "r²SCAN+U", "program": "dft", "energy_above_hull_meV_per_atom": 0, "magnetic_order": "antiferromagnetic"}, "notes_on_the_results": {"notes": ["A separate calculation of its harmonic spectrum, by frozen waves, found no imaginary mode at its own wavevectors."]}, "run_times": {"this_property": ["r²SCAN+U relaxation in a fixed cell, 6 runs (80 atoms, 48 k-points, spin-polarised): from 1.8 min (2 steps) to 3.0 min (5 steps) on 16 vCPUs (AMD EPYC), summing to 15 min.", "r²SCAN+U finite-difference Γ-point phonons with their ground state, 3 runs (80 atoms, 16 k-points, spin-polarised): 33 to 34 min each on 16 vCPUs (AMD EPYC), summing to 99 min.", "Together these used 30 vCPU-hours."]}}